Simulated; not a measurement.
{"formula": "Al2PuAmO6", "space_group": "Cm", "property": "band gap", "method": {"name": "HSE06, without phonons or spin–orbit coupling", "program": "our DFT code", "known_error": "We have no test on such magnets, and in our tests on four magnetic dioxides of actinides HSE06 missed the measured gap by 0.3 eV on average."}, "notes": ["The least direct gap is taken within one spin.", "With americium this gap may depend on the code: in our one test, of its diiodide, VASP's was 0.4 eV narrower than our DFT code's.", "HSE06 with spin–orbit coupling isn't set up here for magnets.", "Spin–orbit coupling, which is left out, splits a partly filled f shell, and may change this gap markedly.", "Coordinates of k are in the reciprocal axes of the conventional cell.", "The remaining notes are on the crystal's structure and ground state.", "Nearly all the compounds of Am from which the hull is built are copies of like elements' compounds, so a missing competing phase is likelier than usual.", "A partly filled 5f shell has several states in r²SCAN, and a calculation can end in one that is up to 0.1 eV per atom above the lowest, with another gap and another ranking of the magnetic orders. In our tests against measurement, r²SCAN bound trivalent americium too weakly, by about 0.8 eV for each Am atom, and tetravalent by 0.4. So it can make americium divalent where it really isn't.", "The ground state's moments on plutonium and americium are the spins alone, without the orbital moments that spin–orbit coupling brings. The real moments on plutonium and americium, and their order, may be quite different, or they may vanish.", "r²SCAN can give a metal moments that are too large, or that the real one lacks, and can choose the wrong order."], "caution": "The crystal's structure or ground state is in some doubt; see the notes after the results.", "structure": {"cell": {"a": 7.478, "b": 7.424, "c": 5.326, "beta": 134.45}, "sites": [["Al", "4b", 0, 0.2499, 0], ["Pu", "2a", 0.0005, 0, 0.4992], ["Am", "2a", 0.4991, 0, 0.4993], ["O", "2a", 0.5487, 0, 0.0164], ["O", "2a", 0.9563, 0, 0.9931], ["O", "4b", 0.248, 0.2096, 0.996], ["O", "4b", 0.2495, 0.2434, 0.4999]], "relaxed_in": "r²SCAN", "starting_structure": "a guess, made by putting other elements into another crystal's structure, with its cell estimated from like compounds, by learned potentials and a fit to DFT's volumes"}, "values": {"band_gap_eV": 1.5, "gap_type": "indirect", "valence_top_at": "Γ", "conduction_bottom_at": "zone-boundary point k = (0, 1, 0)", "least_direct_gap_eV": 1.79, "least_direct_gap_at": "zone-boundary point k = (0, 1, 0)", "band_gap_with_spin_orbit_eV": null}, "ground_state": {"method": "r²SCAN", "program": "our DFT code", "energy_above_hull_meV_per_atom": 6, "band_gap_eV": 0.0, "band_gap_with_spin_orbit_eV": 0.0, "magnetic_order": "ferromagnetic"}, "notes_on_the_results": {"notes": ["Both edges belong to the majority spin.", "The structure was relaxed as a metal's, since r²SCAN leaves it no gap.", "The remaining notes are on the crystal's structure and ground state.", "One compound that might be among its lowest competing phases, Pu₉AmO₂₀ (structure by analogy, space group P-1, with 30 atoms in its primitive cell), went uncalculated, so the energy above the hull may be too low.", "r²SCAN puts the filled 5f levels of plutonium and americium too high and the empty ones too low, which can close a gap, and then makes its magnetic order unreliable. Such salts are usually insulators, so the real crystal may well have a gap."]}, "run_times": {"this_property": ["Our DFT code, HSE06 single point with band energies, 2 runs (10 atoms, 5×5×5 k-mesh, bands at 13 k-points, spin-polarised): 5.2 to 5.4 min each on 16 vCPUs.", "Our DFT code, PBEsol+U single point, 2 runs (10 atoms, 3×3×3 k-mesh, spin-polarised): 13 to 16 s each on 4 vCPUs (Intel Xeon).", "Our DFT code, PBEsol+U search for the lowest filling of the orbitals (10 atoms, 3×3×3 k-mesh, spin-polarised, light settings): 42 s on 4 vCPUs (Intel Xeon).", "Together these used 2.9 vCPU-hours."]}}